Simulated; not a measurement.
{"property": "migration barrier, by several methods", "host": "BAs", "host_structure": "zinc-blende", "defect": "interstitial Li", "charge": 1, "unpaired_electrons": 0, "definition": "The highest point of the lowest path that was found on which the guest can travel without end in at least one direction, counted from the defect's lowest form (a form is a relaxed local minimum), at a fixed charge and spin. As for diffusion in equilibrium, the path needn't pass through that form, though a guest that starts there has to get out of it first. The guest may take a host atom's site while that atom stays beside it (within 3.3 Å for the lowest form, unless the path has a lower one, and about 4.7 Å on the way, or 0.3 Å more in the larger cell). It leaves out the energy to form the defect, and any trapping at others. That path is r²SCAN's, for travel in all three dimensions. Only this charge was tried. It needn't be the stable one at a given Fermi level.", "in_every_method": "The structures are r²SCAN's, in fixed supercells on the host's r²SCAN lattice, and the other methods' values are at those. A method shares the doubts of those that it builds on. There is no zero-point, thermal or spin–orbit term, and the two functionals have no added dispersion term. The values are for supercells with no spin polarisation, and a state with opposite moments on two parts of the defect can be lower. A charged cell has a uniform background, and no correction, which would nearly cancel in a barrier.", "check_against_measurements": "Only the two functionals were set against measurements of anything like this defect. The search can miss a lower form or path, which no later method would mend, and a measured barrier can include trapping or be along a harder direction.", "methods": [{"method": "r²SCAN", "program": "dft", "how": "Plane-wave PAW DFT, on the host's r²SCAN lattice, with the supercell fixed and all atoms free. Forms were relaxed from many starts and joined by climbing-image elastic bands, in r²SCAN at 420 eV, in 64 sites with 2×2×2 k-points. The search then went on from its low forms and hops in 216 sites with one mean-value k-point. In all it took 39 relaxations and 11 bands in r²SCAN. r²SCAN's barrier is from single points on the deciding structures, at 520 eV with 2×2×2 k-points. Those runs were made earlier, and aren't among the times below.", "known_error": "It missed 10 loosely measured barriers of interstitials, most in nitrides, by 0.43 eV on average (at worst 1.15 too low).", "barrier_eV": 1.39}, {"method": "HSE06", "program": "dft", "how": "r²SCAN's value, plus the change from r²SCAN to HSE06 in self-consistent single points, in 64 sites at 520 eV with 2×2×2 k-points.", "known_error": "With its own structures it did about as well as r²SCAN on those.", "barrier_eV": 1.4}, {"method": "RPA+ on r²SCAN's orbitals", "program": "dft", "how": "r²SCAN's value, plus the change from r²SCAN to exact exchange with random-phase correlation and a local short-range correction, evaluated once on r²SCAN's orbitals. That is for the whole cell of 64 sites at 500 eV, without the cores' correlation, at the one k-point (½, ½, 0).", "known_error": "It wasn't checked on this sort of defect, and was no nearer than r²SCAN to other guests' measured barriers. Another k-point moved its change by up to 0.24 eV in a test with a small gap, and by 0.03 or less in four others.", "barrier_eV": 1.38, "each_run_with_its_scf": ["12.0 minutes on 32 vCPUs, with 18 GiB", "11.3 minutes on 32 vCPUs, with 18 GiB"]}, {"method": "RPA+ on HSE06's orbitals", "program": "dft", "how": "HSE06's value, plus the change from HSE06 to exact exchange with random-phase correlation and a local short-range correction, evaluated once on HSE06's orbitals. That is for the whole cell of 64 sites at 500 eV, without the cores' correlation, at the one k-point (½, ½, 0).", "known_error": "It wasn't checked on this sort of defect, and was no nearer than r²SCAN to other guests' measured barriers. Other k-points moved its change by up to 0.05 eV in five hops in Si and Ge.", "barrier_eV": 1.38, "each_run_with_its_scf": ["12.6 minutes on 32 vCPUs, with 21 GiB", "14.9 minutes on 32 vCPUs, with 21 GiB"]}, {"method": "CCSD(T) embedded in RPA+", "program": "dft", "how": "The value in RPA+ on HSE06's orbitals, plus the change when coupled cluster with singles, doubles and perturbative triples replaces it for 56 electrons on and around 1 Li, 4 B and 3 As, in the same cell and at the same k-point. It keeps about 8 to 11 virtual natural orbitals for each occupied one, with an MP2 correction for more. The rest of the crystal stays in RPA+.", "known_error": "It wasn't checked on this sort of defect, and was no nearer than r²SCAN to other guests' measured barriers. A larger region or more virtual orbitals moved it by up to 0.03 eV in five simple closed-shell hops.", "doubts": ["Some of these results are doubtful; see the notes after them."], "barrier_eV": 1.4, "each_run_with_its_scf_and_rpa": ["36.9 minutes on 32 vCPUs, with 31 GiB", "35.7 minutes on 32 vCPUs, with 31 GiB"], "notes_on_the_results": {"doubts": ["The region's orbitals weren't clearly set apart from the rest in both structures, so the two regions may not be alike."]}}], "warnings_in_those_runs": {"correlation_precision": "With these settings, the correlated method runs partly below double precision."}, "structures": {"about": "r²SCAN's places in the smaller cell, in Å, of the atoms near the change, at the minimum and then at the saddle, where like atoms are paired by nearness. The saddle needn't lie beside the minimum, so the arrows needn't show a single hop, and an atom's periodic image may be nearer to the guest than the place that is shown. A star marks CCSD(T)'s region.", "unit_cell_ang": [[4.784, 0.0, 0.0], [0.0, 4.784, 0.0], [0.0, 0.0, 4.784]], "supercell_ang": [[0.0, 0.0, 9.568], [9.568, 0.0, 0.0], [0.0, 9.568, 0.0]], "atoms": ["Li* 0.00 0.00 0.00 → -0.71 0.71 0.71", "B* -1.22 1.22 -1.22 → -1.22 1.22 -1.25", "B* -1.22 -1.22 1.22 → -1.22 -1.25 1.22", "B* 1.22 1.22 1.22 → 1.25 1.22 1.22", "B* 1.22 -1.22 -1.22 → 1.19 -1.19 -1.19", "As* 0.00 2.45 0.00 → 0.06 2.53 -0.06", "As* 0.00 0.00 2.45 → 0.06 -0.06 2.53", "As* -2.45 0.00 0.00 → -2.53 -0.06 -0.06", "As 2.45 0.00 0.00 → 2.40 0.00 0.00", "As 0.00 -2.45 0.00 → 0.00 -2.40 0.00", "As 0.00 0.00 -2.45 → 0.00 0.00 -2.40", "As -2.40 2.39 2.39 → -2.38 2.38 2.38", "B -1.21 3.60 1.21 → -1.19 3.62 1.19", "B -1.21 1.21 3.60 → -1.19 1.19 3.61", "B -3.60 1.21 1.21 → -3.62 1.19 1.19"]}, "run_times": ["r²SCAN single point, in the DFT code, 2 runs (65 atoms): 16 s each on 16 vCPUs (AMD EPYC).", "HSE06 single point, in the DFT code, 2 runs (65 atoms): 94 s each on 16 vCPUs (AMD EPYC).", "RPA+ single point on r²SCAN's orbitals, in the DFT code, 2 runs (65 atoms): 682 to 723 s each on 32 vCPUs (AMD EPYC).", "RPA+ single point on HSE06's orbitals, in the DFT code, 2 runs (65 atoms): 758 to 895 s each on 32 vCPUs (AMD EPYC).", "CCSD(T) within RPA+ single point on HSE06's orbitals, in the DFT code, 2 runs (65 atoms): 2,141 to 2,215 s each on 32 vCPUs (AMD EPYC)."]}